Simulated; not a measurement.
{"formula": "C25H28O4", "space_group": "P1", "property": "band gap", "method": {"name": "HSE06, without phonons or spin–orbit coupling, but for the values that name the coupling", "program": "dft", "known_error": "In our tests on crystals of molecules or rare-gas atoms, HSE06's gap was 2 to 4.6 eV narrower than our G₀W₀'s and 3.8 narrower than one measured band gap, though 0.3 above one edge of absorption."}, "notes": ["Coordinates of k are in the reciprocal axes of the conventional cell."], "values": {"band_gap_eV": 4.33, "gap_type": "indirect", "valence_top_at": "Γ", "conduction_bottom_at": "zone-boundary point k = (0.5, 0.5, 0)", "least_direct_gap_eV": 4.41, "least_direct_gap_at": "zone-boundary point k = (0.5, 0.5, 0)", "band_gap_with_spin_orbit_eV": 4.33}, "structure": {"cell": {"a": 5.554, "b": 10.006, "c": 10.077, "alpha": 61.82, "beta": 81.55, "gamma": 77.89}, "sites": [["C", "1a", 0, 0, 0], ["C", "1a", -0.0038, 0.6138, 0.6686], ["C", "1a", 0.0425, 0.8669, 0.1347], ["C", "1a", 0.0798, 0.5807, 0.8213], ["C", "1a", 0.1938, 0.0501, 0.8939], ["C", "1a", 0.1996, 0.5775, 0.5711], ["C", "1a", 0.2211, 0.7056, 0.801], ["C", "1a", 0.2428, 0.4223, 0.8868], ["C", "1a", 0.2792, 0.7826, 0.1657], ["C", "1a", 0.2514, 0.2644, 0.3369], ["C", "1a", 0.3237, 0.6372, 0.3114], ["C", "1a", 0.2904, -0.0028, 0.3698], ["C", "1a", 0.3503, 0.3696, 0.3733], ["C", "1a", 0.4077, 0.4743, 0.6216], ["C", "1a", 0.4302, 0.967, 0.9241], ["C", "1a", 0.4509, 0.399, 0.7813], ["C", "1a", 0.4723, 0.8339, 0.0593], ["C", "1a", 0.4272, 0.1126, 0.3729], ["C", "1a", 0.5184, 0.3241, 0.4775], ["C", "1a", 0.5148, 0.0513, 0.5319], ["C", "1a", 0.5846, 0.5901, 0.3629], ["C", "1a", 0.5917, 0.4423, 0.5099], ["C", "1a", 0.6336, 0.1639, 0.5495], ["C", "1a", 0.6471, 0.1382, 0.2576], ["C", "1a", 0.8545, 0.5791, 0.9286], ["H", "1a", 0.0777, 0.2401, 0.4049], ["H", "1a", 0.1286, 0.3333, 0.918], ["H", "1a", 0.1026, 0.8179, 0.7561], ["H", "1a", 0.157, 0.1534, 0.7883], ["H", "1a", 0.1306, -0.0225, 0.4503], ["H", "1a", 0.206, 0.3237, 0.2185], ["H", "1a", 0.2816, 0.6825, 0.9093], ["H", "1a", 0.324, 0.4001, 0.9891], ["H", "1a", 0.2276, 0.037, 0.2574], ["H", "1a", 0.3842, 0.7125, 0.724], ["H", "1a", 0.3551, 0.0261, 0.6131], ["H", "1a", 0.4124, 0.8872, 0.3998], ["H", "1a", 0.5842, 0.0049, 0.8438], ["H", "1a", 0.6581, 0.7715, 0.0798], ["H", "1a", 0.6329, 0.6823, 0.3778], ["H", "1a", 0.5881, 0.1763, 0.1447], ["H", "1a", 0.6459, 0.9445, 0.5632], ["H", "1a", 0.7122, 0.5727, 0.2772], ["H", "1a", 0.7744, 0.3996, 0.5555], ["H", "1a", 0.7472, 0.224, 0.2521], ["H", "1a", 0.75, 0.4897, 0.948], ["H", "1a", 0.7329, 0.6899, 0.8829], ["H", "1a", 0.7771, 0.0313, 0.2876], ["H", "1a", 0.8172, 0.0668, 0.9772], ["H", "1a", 0.8552, 0.5435, 0.6873], ["H", "1a", 0.9128, 0.5576, 0.0371], ["H", "1a", 0.8918, 0.8299, 0.2177], ["H", "1a", 0.912, 0.7343, 0.6071], ["O", "1a", 0.1499, 0.6582, 0.4238], ["O", "1a", 0.2494, 0.5179, 0.2907], ["O", "1a", 0.649, 0.3183, 0.8298], ["O", "1a", 0.8192, 0.1217, 0.6217]], "relaxed_in": "r²SCAN+rVV10", "starting_structure": "a measured one from the Crystallography Open Database"}, "ground_state": {"method": "r²SCAN+rVV10", "program": "dft", "energy_above_hull_meV_per_atom": 150, "band_gap_eV": 3.39, "magnetic_order": "none"}, "notes_on_the_results": {"notes": ["Spin–orbit coupling doesn't change the gap in r²SCAN on this structure, and so is taken not to change HSE06's.", "The remaining notes are on the crystal's structure and ground state.", "Its volume ends 6% smaller than in the measured structure from which it began. The calculation leaves out thermal and zero-point expansion."]}, "run_times": {"this_property": ["HSE06 single point with band energies (57 atoms, 12 k-points, bands at 4 k-points): 73 s on 16 vCPUs (Intel Xeon).", "r²SCAN single point, 2 runs (57 atoms): 19 s (24 k-points) and 52 s (96 k-points) on 16 vCPUs (Intel Xeon).", "r²SCAN single point with band energies, 2 runs (57 atoms, 24 k-points): 37 s (bands at 45 k-points) and 55 s (bands at 81 k-points) on 16 vCPUs (Intel Xeon).", "r²SCAN+SOC single point with band energies (57 atoms, 24 k-points, with a search for the band edges over many further k-points): 1.7 min on 16 vCPUs (AMD EPYC).", "Together these used 90 vCPU-minutes.", "Of these, the runs added for a study of the band edges with spin–orbit coupling (methods run: r²SCAN, r²SCAN+SOC) used 71 vCPU-minutes.", "A calculation may also rest on runs that weren't added for it."]}}